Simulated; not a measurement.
{"formula": "Li2CuInF8", "space_group": "Cmmm", "property": "effective masses", "method": {"name": "r²SCAN without spin–orbit coupling or phonons, as the bare bands' conductivity masses, averaged over each edge's carriers at 300 K", "program": "The DFT code and BoltzTraP2 26.3.1"}, "notes": ["A carrier's mass is the harmonic mean over directions.", "The distance to the next band is the least at one k-point, among the states within 0.1 eV of the edge.", "The masses are averaged over magnetic domains.", "Spin–orbit coupling on its heavy atoms can change the masses markedly.", "The moments are held in their order, which a real crystal may have lost at 300 K. Another order, even of nearly the same energy, can halve or double a heavy mass.", "Values are capped at 50 mₑ. A heavier mass is only rough, and the interpolation's noise can make it far too light.", "The remaining notes are on the crystal's structure and ground state.", "r²SCAN can choose the wrong magnetic order, or give one to a crystal that really has none."], "caution": "Some of these results are doubtful; see the notes after them.", "structure": {"cell": {"a": 6.475, "b": 6.635, "c": 6.235}, "sites": [["Li", "4k", 0, 0, 0.2363], ["Cu", "2b", 0.5, 0, 0], ["In", "2c", 0.5, 0, 0.5], ["F", "4g", 0.2117, 0, 0], ["F", "4h", 0.1896, 0, 0.5], ["F", "8n", 0, 0.3067, 0.228]], "relaxed_in": "r²SCAN", "starting_structure": "a calculated one from the Alexandria database"}, "values": {"electron_mass_mₑ": "over 50", "electron_masses_by_direction_mₑ": {"along b": "over 50", "along c": "over 50", "along a": "over 50"}, "electron_density_of_states_mass_mₑ": 27, "effective_density_of_conduction_states_at_300_K_per_cm3": 3.6e+21, "distance_to_the_next_conduction_band_of_its_spin_eV": 0.51, "hole_mass_mₑ": 10, "hole_masses_by_direction_mₑ": {"along a": 3.8, "along b": "over 50", "along c": "over 50"}, "hole_density_of_states_mass_mₑ": 17, "effective_density_of_valence_states_at_300_K_per_cm3": 1.7e+21, "distance_to_the_next_valence_band_of_its_spin_eV": 0.0}, "ground_state": {"method": "r²SCAN", "program": "dft", "energy_above_hull_meV_per_atom": 30, "magnetic_order": "antiferromagnetic"}, "notes_on_the_results": {"notes": ["Electrons: 52 mₑ along b, 52 along c and 390 along a, with a harmonic mean of 73. Their density-of-states mass, with all bands and valleys, is 27.5 mₑ. At the edge's own wavevector, the next band of its spin lies 0.55 eV higher. Among the states within 0.1 eV of the edge, that vertical distance falls to about 0.51 eV.", "Holes: 3.84 mₑ along a, 66 along b and 93 along c, with a harmonic mean of 10.5. Their density-of-states mass, with all bands and valleys, is 16.7 mₑ. At the edge's own wavevector, the next band of its spin lies 0.14 eV lower. Among the states within 0.1 eV of the edge, that vertical distance falls to zero.", "The gap of these bands, 1.65 eV, is well under HSE06's, 3.59, but HSE06 can overstate the gaps of such compounds, so either may be the nearer.", "The magnetic cell is twice as large as the crystal's primitive cell. That folds the bands, so the next band can be the same one, brought from another wavevector.", "The remaining notes are on the crystal's structure and ground state.", "Without a U, the gap in r²SCAN of a compound with moments on an open d shell can be several times too narrow."], "on_the_method": {"known_error": "We have no test on magnets or on bands as narrow as its electrons' and holes', whose masses depend strongly on the functional, and whose real carriers often hop as small polarons."}}, "run_times": {"this_property": ["r²SCAN single point with band energies, 5 runs (24 atoms, 150 k-points, spin-polarised): from 14 s (bands at 65 k-points) to 88 s (bands at 320 k-points) on 16 vCPUs, summing to 4.7 min.", "BoltzTraP2, band interpolation and Boltzmann transport (24 atoms, 14 bands, 313 irreducible k-points): 6 s on 4 vCPUs (AMD EPYC).", "Together these used 75 vCPU-minutes."]}}